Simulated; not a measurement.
{"material": "amorphous SiO₂/largely crystalline HfO₂ with an oxide layer of 75% Mg and 25% Ta", "family": "dipole layers between amorphous silica and largely crystalline hafnia", "design": {"dopant": "Mg", "codopant": "Ta", "share": 25}, "added_cations_1e14_per_cm2": {"Mg": 5.44, "Ta": 1.81}, "method": "Learned potentials made this structure. NEP89 quenched the two films, and PET-MAD relaxed them, and then, with every mass set to 25 u, melted the middle of the stack at 5000 K, held it at 3200 K for 4.5 ps, cooled it to 1400 K in 9 ps and then to 100 K, and relaxed it. r²SCAN at 500 eV (PAW, Γ point, dipole correction) then relaxed it for up to 12 steps, towards 0.12 eV/Å. Atoms tagged 0 stayed where the potentials put them, and those tagged 2 moved as one body. The undoped stacks' and crystalline oxides' values were calculated beforehand in the DFT code, with the same PAW files. A threshold shift is the vacuum step of a blank, which is the same stack with a layer of HfO₂, less this stack's.", "check_against_measurements": "This method missed its check: for six elements, differences between mean shifts were 0.32 V off, where 0.25 was allowed and predicting no change gives 0.44. That supports a large change's direction, and not its size. The other quantities are unchecked.", "limits": "There is no silicon channel, gate metal or fixed charge, and the layer was put at the interface by hand. The potentials have no explicit long-range electrostatics. PET-MAD's energies favour large dipoles more than r²SCAN's do, so it probably exaggerates differences between layers. The slab's free faces can set its gap. The melt's height is fixed by an assumed volume for each oxide, which the added thickness mostly repeats.", "note": "This is one small glass. Its step scatters from glass to glass by 0.6 to 1.2 V, depending on the layer, so only the mean of many is a prediction. A state's shares are as the DFT code divides it among the atoms, and another division would give other shares.", "zero_of_the_shifts": "The blank only adds HfO₂ to HfO₂, which should shift nothing, yet its vacuum step lies 0.26 ± 0.05 V from that of the stack with no layer, for an unknown cause. So the zero of these shifts is unsure by about that much, and those from the blank were mostly more negative than the measured ones.", "threshold_shift_of_all_cells_V": {"mean": -0.267, "standard_error": 0.081, "cells": 128, "mean_from_the_stack_with_no_layer": -0.003}, "r2SCAN": {"vacuum_step_hafnia_less_silica_eV": 0.285, "slab_gap_eV": 3.487, "highest_filled_state_shares": {"O": 0.96, "Si": 0.0, "Hf": 0.04, "Ta": 0.0, "Mg": 0.0}, "lowest_empty_state_shares": {"O": 0.6, "Si": 0.1, "Hf": 0.16, "Ta": 0.03, "Mg": 0.11}, "threshold_shift_V": -1.019, "largest_force_left_eV_per_angstrom": 0.081, "dopants": {"Mg": {"effective_coordination_number": 4.16, "oxygen_bond_angstrom": 2.028, "share_of_its_oxygens_on_Si": 0.48, "share_of_its_oxygens_on_Hf": 0.76}, "Ta": {"effective_coordination_number": 5.32, "oxygen_bond_angstrom": 1.951, "share_of_its_oxygens_on_Si": 0.2, "share_of_its_oxygens_on_Hf": 0.7}}, "Si_O_Si_bridges": 39, "oxygens_on_one_Si": 18, "O_O_bonds": 0}, "structure_from_the_learned_potentials": {"cell_angstrom": [10.5, 10.5, 29.0], "elements": "O O Si O O O O O O O Si O O O Si Si O O Si Si O O Si Si O O Si O Si Si O Si Si Si Si Si O Si Si O Si O Si O O O O O Si O O O O O O Si O O O O O O O Si O O Si O O O O O O Hf Hf Hf O O O Hf O O O O O Hf O O O Hf Hf Hf O O O Hf O O O O O Hf O O O O O O O Hf O O O O Hf O Hf O O Hf Hf O O O Hf O O O O O Hf O Hf Hf Hf Hf O Hf O O O Hf O Hf Ta O Mg O O O O O O O O Mg Mg Mg O Ta O Mg Mg", "tags": "1010001011010010111101101000001110001111111110101111000010000010000101112211222121112211111212222121121221212212111112122111222222211112111222211111111111111111111", "positions_angstrom": [[8.752, 9.066, 10.231], [10.096, 2.97, 6.328], [9.887, 10.163, 10.706], [10.276, 7.886, 8.451], [8.275, 9.634, 7.807], [0.673, 5.413, 7.569], [8.037, 3.398, 10.617], [6.567, 9.819, 5.662], [1.132, 6.306, 10.047], [1.343, 1.245, 12.302], [7.968, 6.648, 6.676], [9.564, 6.376, 12.954], [10.433, 0.871, 7.872], [6.603, 4.826, 8.669], [8.007, 6.052, 12.609], [10.237, 1.318, 6.317], [1.448, 2.74, 16.17], [8.817, 9.896, 14.652], [10.498, 3.426, 16.538], [2.28, 5.63, 10.96], [8.426, 7.992, 5.821], [3.295, 2.577, 11.466], [2.98, 3.409, 16.112], [3.906, 7.888, 8.227], [3.417, 6.716, 11.399], [9.047, 0.356, 5.693], [1.273, 0.52, 8.703], [5.052, 3.951, 6.847], [8.095, 9.594, 6.194], [8.754, 8.41, 8.759], [5.489, 3.944, 10.839], [3.921, 8.25, 11.162], [4.1, 3.359, 10.233], [2.573, 0.771, 6.163], [4.541, 2.48, 7.298], [5.128, 10.182, 6.328], [5.505, 8.182, 11.443], [1.661, 2.247, 11.131], [5.894, 8.164, 13.008], [7.373, 7.473, 13.163], [6.915, 4.527, 10.251], [7.506, 4.786, 13.453], [6.216, 5.502, 16.302], [3.022, 4.551, 9.977], [1.965, 5.108, 12.48], [2.347, 10.496, 7.599], [7.109, 6.835, 16.182], [4.578, 6.407, 8.078], [9.498, 2.852, 10.166], [0.36, 3.289, 11.028], [7.459, 5.834, 11.077], [9.421, 1.22, 10.405], [7.896, 7.128, 8.246], [5.435, 1.147, 7.01], [3.135, 2.264, 6.502], [9.962, 4.317, 7.29], [6.164, 9.716, 13.316], [4.354, 2.448, 8.904], [2.32, 7.533, 7.988], [6.473, 6.124, 6.319], [8.878, 5.3, 6.566], [1.109, 0.936, 5.482], [3.88, 8.663, 9.622], [0.96, 6.769, 8.463], [9.624, 3.639, 8.737], [4.681, 8.892, 7.213], [5.628, 5.337, 7.47], [1.804, 1.769, 9.573], [3.78, 10.468, 5.404], [10.189, 9.687, 12.217], [9.918, 3.752, 14.996], [0.773, 9.963, 9.839], [5.734, 5.679, 21.586], [6.988, 2.177, 23.167], [7.219, 8.241, 17.638], [4.09, 2.253, 19.077], [8.457, 5.681, 21.772], [5.734, 2.178, 21.585], [5.696, 0.428, 23.542], [3.555, 5.779, 14.011], [5.695, 7.434, 23.541], [9.81, 2.237, 17.476], [10.45, 4.764, 17.353], [7.429, 6.93, 19.073], [0.442, 3.93, 23.534], [9.573, 7.43, 22.06], [2.524, 0.456, 14.612], [9.82, 7.448, 19.992], [3.291, 3.583, 14.518], [1.596, 9.955, 13.197], [7.979, 3.295, 14.626], [6.991, 9.176, 23.167], [5.665, 9.342, 18.216], [3.209, 2.18, 21.781], [5.737, 9.175, 21.584], [9.571, 3.93, 22.059], [0.442, 0.429, 23.534], [7.444, 3.848, 19.223], [8.458, 9.179, 21.773], [4.456, 4.104, 19.787], [4.174, 0.471, 19.939], [4.321, 7.432, 22.072], [0.788, 8.557, 14.418], [8.138, 7.428, 23.59], [2.883, 3.93, 23.594], [4.334, 7.28, 19.857], [5.695, 3.932, 23.542], [2.103, 2.088, 18.856], [8.136, 3.93, 23.586], [1.733, 9.178, 23.167], [9.957, 3.931, 19.931], [0.441, 7.43, 23.534], [1.958, 6.307, 14.959], [5.348, 1.158, 14.997], [6.437, 5.345, 19.645], [1.872, 9.23, 19.199], [0.271, 2.19, 19.491], [0.484, 5.674, 21.578], [0.247, 7.372, 17.646], [1.735, 5.677, 23.166], [6.99, 5.68, 23.167], [1.884, 5.548, 19.361], [8.771, 9.405, 17.847], [7.114, 4.11, 16.264], [9.572, 0.43, 22.061], [3.206, 9.182, 21.781], [2.882, 0.43, 23.596], [3.207, 5.681, 21.78], [0.481, 2.178, 21.579], [8.138, 0.428, 23.589], [4.322, 0.43, 22.073], [9.884, 0.463, 19.842], [10.453, 9.105, 19.104], [1.467, 8.073, 16.347], [3.796, 9.117, 19.134], [4.323, 3.932, 22.07], [3.158, 7.607, 17.408], [3.521, 5.94, 18.461], [5.503, 5.531, 17.79], [0.483, 9.175, 21.579], [8.454, 2.179, 21.773], [1.735, 2.179, 23.166], [2.881, 7.43, 23.595], [0.03, 5.744, 19.163], [5.276, 0.378, 16.807], [0.718, 9.95, 16.869], [7.573, 2.698, 17.709], [3.042, 9.236, 12.075], [7.917, 1.584, 15.919], [4.661, 7.455, 13.761], [3.005, 4.704, 16.986], [5.905, 1.632, 18.068], [3.579, 10.224, 17.249], [7.568, 1.84, 13.338], [3.81, 2.221, 16.859], [3.772, 1.763, 13.872], [2.098, 0.806, 16.571], [0.502, 5.367, 13.815], [6.585, 9.706, 16.022], [7.21, 0.327, 14.429], [5.066, 5.338, 15.204], [9.387, 0.173, 16.491], [9.457, 8.37, 13.549]]}, "structure_after_r2SCAN": {"cell_angstrom": [10.5, 10.5, 29.0], "elements": "O O Si O O O O O O O Si O O O Si Si O O Si Si O O Si Si O O Si O Si Si O Si Si Si Si Si O Si Si O Si O Si O O O O O Si O O O O O O Si O O O O O O O Si O O Si O O O O O O Hf Hf Hf O O O Hf O O O O O Hf O O O Hf Hf Hf O O O Hf O O O O O Hf O O O O O O O Hf O O O O Hf O Hf O O Hf Hf O O O Hf O O O O O Hf O Hf Hf Hf Hf O Hf O O O Hf O Hf Ta O Mg O O O O O O O O Mg Mg Mg O Ta O Mg Mg", "tags": "1010001011010010111101101000001110001111111110101111000010000010000101112211222121112211111212222121121221212212111112122111222222211112111222211111111111111111111", "positions_angstrom": [[8.742, 9.082, 10.22], [10.096, 2.97, 6.328], [9.865, 10.193, 10.696], [10.276, 7.886, 8.451], [8.275, 9.634, 7.807], [0.673, 5.413, 7.569], [8.032, 3.445, 10.619], [6.567, 9.819, 5.662], [1.119, 6.318, 10.038], [1.308, 1.253, 12.227], [7.968, 6.648, 6.676], [9.537, 6.479, 12.902], [10.433, 0.871, 7.872], [6.603, 4.826, 8.669], [7.982, 6.172, 12.56], [10.237, 1.318, 6.317], [1.345, 2.886, 16.047], [8.709, 10.057, 14.585], [10.407, 3.578, 16.437], [2.278, 5.651, 10.938], [8.426, 7.992, 5.821], [3.277, 2.6, 11.447], [2.887, 3.525, 16.02], [3.906, 7.888, 8.227], [3.439, 6.724, 11.339], [9.047, 0.356, 5.693], [1.273, 0.52, 8.703], [5.052, 3.951, 6.847], [8.095, 9.594, 6.194], [8.754, 8.41, 8.759], [5.475, 3.983, 10.832], [3.9, 8.278, 11.138], [4.095, 3.381, 10.223], [2.573, 0.771, 6.163], [4.541, 2.48, 7.298], [5.128, 10.182, 6.328], [5.49, 8.245, 11.384], [1.641, 2.272, 11.088], [5.872, 8.277, 12.952], [7.37, 7.617, 13.079], [6.907, 4.566, 10.259], [7.41, 4.948, 13.41], [6.136, 5.649, 16.242], [3.012, 4.565, 9.95], [1.926, 5.165, 12.446], [2.347, 10.496, 7.599], [6.992, 7.004, 16.089], [4.578, 6.407, 8.078], [9.479, 2.873, 10.168], [0.349, 3.311, 11.001], [7.452, 5.906, 11.023], [9.386, 1.243, 10.387], [7.896, 7.128, 8.246], [5.435, 1.147, 7.01], [3.135, 2.264, 6.502], [9.962, 4.317, 7.29], [6.097, 9.842, 13.221], [4.354, 2.448, 8.904], [2.32, 7.533, 7.988], [6.473, 6.124, 6.319], [8.878, 5.3, 6.566], [1.109, 0.936, 5.482], [3.844, 8.697, 9.597], [0.96, 6.769, 8.463], [9.624, 3.639, 8.737], [4.681, 8.892, 7.213], [5.628, 5.337, 7.47], [1.802, 1.794, 9.534], [3.78, 10.468, 5.404], [10.152, 9.732, 12.207], [9.82, 3.881, 14.896], [0.756, 9.979, 9.838], [5.501, 5.834, 21.467], [6.756, 2.332, 23.048], [7.082, 8.422, 17.538], [3.952, 2.402, 19.009], [8.224, 5.836, 21.653], [5.502, 2.333, 21.466], [5.464, 0.583, 23.423], [3.511, 5.885, 13.957], [5.462, 7.589, 23.422], [9.7, 2.404, 17.369], [10.361, 4.928, 17.23], [7.26, 7.124, 18.98], [0.209, 4.085, 23.414], [9.341, 7.585, 21.941], [2.445, 0.559, 14.541], [9.63, 7.592, 19.878], [3.228, 3.683, 14.435], [1.554, 9.987, 13.177], [7.886, 3.448, 14.574], [6.758, 9.331, 23.048], [5.52, 9.516, 18.129], [2.977, 2.335, 21.662], [5.505, 9.33, 21.465], [9.339, 4.085, 21.94], [0.21, 0.584, 23.415], [7.274, 4.022, 19.149], [8.226, 9.334, 21.654], [4.266, 4.282, 19.677], [3.956, 0.603, 19.817], [4.088, 7.587, 21.952], [0.702, 8.659, 14.421], [7.906, 7.583, 23.471], [2.651, 4.085, 23.474], [4.172, 7.41, 19.764], [5.463, 4.087, 23.423], [1.96, 2.277, 18.763], [7.904, 4.085, 23.467], [1.501, 9.333, 23.048], [9.79, 4.081, 19.8], [0.209, 7.584, 23.415], [1.942, 6.453, 14.891], [5.232, 1.292, 14.897], [6.297, 5.535, 19.572], [1.715, 9.29, 19.02], [0.119, 2.35, 19.38], [0.252, 5.829, 21.458], [0.097, 7.536, 17.542], [1.502, 5.832, 23.047], [6.758, 5.835, 23.048], [1.716, 5.718, 19.258], [8.642, 9.561, 17.767], [7.068, 4.284, 16.221], [9.34, 0.585, 21.942], [2.974, 9.337, 21.662], [2.65, 0.585, 23.477], [2.975, 5.836, 21.661], [0.249, 2.332, 21.46], [7.906, 0.583, 23.47], [4.09, 0.585, 21.954], [9.712, 0.634, 19.734], [10.284, 9.266, 19.061], [1.387, 8.303, 16.376], [3.658, 9.229, 19.016], [4.091, 4.087, 21.951], [3.091, 7.717, 17.337], [3.382, 6.037, 18.392], [5.389, 5.684, 17.703], [0.251, 9.33, 21.46], [8.222, 2.334, 21.654], [1.503, 2.334, 23.046], [2.649, 7.585, 23.476], [-0.133, 5.896, 19.054], [5.124, 0.527, 16.726], [0.579, 10.163, 16.787], [7.431, 2.852, 17.652], [2.99, 9.235, 12.046], [7.777, 1.747, 15.852], [4.652, 7.553, 13.703], [2.912, 4.816, 16.891], [5.754, 1.778, 17.999], [3.429, 10.311, 17.1], [7.466, 2.006, 13.272], [3.68, 2.32, 16.787], [3.676, 1.872, 13.762], [1.976, 0.971, 16.496], [0.472, 5.514, 13.803], [6.471, 9.885, 15.946], [7.1, 0.485, 14.346], [5.015, 5.413, 15.128], [9.259, 0.344, 16.418], [9.372, 8.487, 13.564]]}, "run_times": ["melt and quench of 2 cells with the learned potential PET-MAD, 64 runs (163 atoms): 2,509 to 5,820 s each on 4 vCPUs (AMD EPYC, Intel Xeon).", "r²SCAN relaxation, 128 runs (163 atoms): 96 to 949 s each on 16 vCPUs (AMD EPYC, Intel Xeon).", "HSE06 single point, 4 runs (163 atoms): 372 to 1,101 s each on 16 vCPUs (AMD EPYC, Intel Xeon)."]}